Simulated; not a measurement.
{"formula": "Mn2Si", "space_group": "Pnma", "property": "relaxed structure and formation energy", "method": {"name": "r²SCAN", "program": "dft", "known_error": "On magnetic metals in our tests, it missed measured formation enthalpies by 0.08 eV per atom and volumes by 2% on average. Its competing phases and elements may have used any of our builds. Put on one zero, their energies agreed within 0.13 meV per atom in nine of ten, but about one magnetic run in fifty ended in another state."}, "notes": ["The hull is built from a list of measured and predicted phases of these elements, in the same method. Most of those were relaxed by a learned potential and then loosely by DFT, which in a few left the potential's cell as it was.", "In our tests the cohesive energies of 22 transition metals missed by 0.4 eV per atom on average, and a compound carries its elements' errors in proportion.", "The states at the Fermi level are averaged over about 0.1 eV.", "A label such as Mn1 counts that element's sites, in the structure's order.", "The formation energy is relative to antiferromagnetic δ-Mn (lower in r²SCAN than its usual form) and diamond Si.", "r²SCAN can give a metal moments that are too large, or that the real one lacks, and can choose the wrong order.", "r²SCAN's large moments on Mn made several metals' volumes over 5% too large in our tests."], "structure": {"cell": {"a": 5.061, "b": 3.921, "c": 7.485}, "sites": [["Mn", "4c", 0.0832, 0.25, 0.1885], ["Mn", "4c", 0.154, 0.25, 0.54], ["Si", "4c", 0.2038, 0.25, 0.8619]], "relaxed_in": "r²SCAN", "before_relaxation": {"source": "a calculated one from the Open Quantum Materials Database", "space_group": "Pnma", "cell": {"a": 5.002, "b": 3.772, "c": 7.335}, "sites": [["Mn", "4c", 0.0705, 0.25, 0.2307], ["Mn", "4c", 0.1666, 0.25, 0.5681], ["Si", "4c", 0.182, 0.25, 0.8951]]}}, "values": {"formation_energy_eV_per_atom": -0.268, "energy_above_hull_meV_per_atom": 78, "cohesive_energy_eV_per_atom": 3.98, "band_gap_eV": 0.0, "states_at_fermi_level_per_eV_per_atom": 0.44, "unenhanced_sommerfeld_coefficient_mJ_per_K2_per_mol_of_atoms": 1.04, "density_g_per_cm3": 6.17, "volume_Å3_per_atom": 12.38, "magnetic_order": "ferromagnetic", "kind_of_order_is_decided_in_this_method": true, "net_moment_μB_per_formula_unit": 5.47, "dimensions_of_bonding": 3, "is_polar": false, "nearest_neighbours_Å": {"Mn–Si": 2.39}, "neighbours": {"Mn1": "5 Si (2 at 2.47, 1 at 2.52 and 2 at 2.59 Å) and 8 Mn at 2.62 to 3.07 Å", "Mn2": "5 Si (4 at 2.39 to 2.48 and 1 at 2.88 Å) and 8 Mn at 2.58 to 3.07 Å", "Si": "10 Mn at 2.39 to 2.88 Å"}, "shortest_distances_of_other_pairs_Å": {"Si–Si": 3.03}, "lowest_mixture_of_other_formulas": [{"formula": "Mn5Si3", "space_group": "P6_3/mcm", "share_of_atoms": 0.667, "formation_energy_eV_per_atom": -0.378, "structure_is_from": "the Materials Project"}, {"formula": "Mn3Si", "space_group": "I4/mmm", "share_of_atoms": 0.333, "formation_energy_eV_per_atom": -0.283, "structure_is_from": "our own calculations"}], "energy_above_that_mixture_meV_per_atom": 78}, "measured": ["Measured on Mn2Si (phase not stated): density 6.2 g/cm³ (288 K)."], "notes_on_the_results": {"notes": ["DFT reaches this structure both by itself and after a learned potential has taken the relaxation's first steps. No distortion of lower symmetry was looked for, except any that an order of spins or orbitals brings, so the crystal may be unstable against one.", "Another structure of this formula, one built by analogy in space group P6_3/mmc, lies 11 meV per atom above the crystal.", "The relaxed crystal is itself among the listed phases, one built by analogy with a form of Ni₂Si."]}, "run_times": {"relaxation_and_ground_state": ["The learned potential PET-OMat, first guess at the structure, which DFT may not use (12 atoms): 12 s on 4 vCPUs (AMD EPYC).", "r²SCAN single point, 10 runs (12 atoms): from 11 s (72 k-points, spin-polarised) to 34 s (288 k-points, spin-polarised, light settings) on 4 vCPUs (AMD EPYC), summing to 3.3 min.", "r²SCAN single point, 64 runs (spin-polarised): from 7 s (12 atoms, 320 k-points, light settings) to 21 s (24 atoms, 160 k-points, light settings) on 16 vCPUs, summing to 15 min.", "r²SCAN relaxation, 9 runs (spin-polarised): from 11 s (12 atoms, 108 k-points, 7 steps) to 49 s (24 atoms, 144 k-points, 11 steps) on 16 vCPUs (AMD EPYC), summing to 3.9 min.", "r²SCAN single point with band energies (12 atoms, 600 k-points, bands at 264 k-points, spin-polarised): 28 s on 16 vCPUs (AMD EPYC).", "Together these used 5.4 vCPU-hours."]}}